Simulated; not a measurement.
{"formula": "Ag3VS4", "space_group": "Pmn2_1", "property": "electronic permittivity and Born charges", "method": {"name": "HSE06 perturbation theory, with the ions held, on the structure from r²SCAN", "program": "dft", "known_error": "In our tests of HSE06 on 19 crystals without moments, the electronic permittivity was typically 2% from the measured one, and at worst 35% too low."}, "notes": ["The indices and the reflectance, at normal incidence, hold well below the gap and above the vibrations, and the polarisability is by Clausius and Mossotti's relation. A single permittivity is a mean over directions, and the single index and the reflectance follow from the mean electronic permittivity. The principal indices are listed lowest first, and the birefringence is their spread.", "Tensors have x along a and y in the plane of a and b, and a Born tensor is that of the atom at its site's listed position, with a row for each direction of the field. An element's sites are numbered in the structure's order.", "The structure's stability wasn't tested in HSE06.", "The remaining notes are on the crystal's structure and ground state.", "r²SCAN puts Cu's and Ag's filled d levels too high, so such a compound's gap is typically 0.6 to 1.1 eV too narrow, and can close."], "caution": "Some of these results are doubtful; see the notes after them.", "structure": {"cell": {"a": 7.736, "b": 6.824, "c": 6.692}, "sites": [["Ag", "2a", 0, 0.1507, 0], ["Ag", "4b", 0.2487, 0.3221, 0.4933], ["V", "2a", 0, 0.8218, 0.5137], ["S", "2a", 0, 0.1193, 0.626], ["S", "2a", 0, 0.8242, 0.1921], ["S", "4b", 0.2309, 0.6716, 0.6204]], "relaxed_in": "r²SCAN", "starting_structure": "a calculated one from the Alexandria database"}, "values": {"electronic_permittivity": 8.29, "refractive_index": 2.88, "principal_refractive_indices": [2.825, 2.86, 2.953], "birefringence": 0.128, "reflectance_below_the_gap": 0.235, "electronic_polarisability_Å3_per_formula_unit": 29.9, "electronic_permittivity_tensor": [[8.18, 0, 0], [0, 7.98, 0], [0, 0, 8.72]], "born_charges_e": [{"site": "Ag1", "mean": 1.07, "tensor": [[1.36, 0, 0], [0, 0.73, 0.1], [0, -0.19, 1.11]]}, {"site": "Ag2", "mean": 1.09, "tensor": [[0.91, -0.01, -0.13], [0.07, 1.27, 0.06], [0.15, -0.03, 1.09]]}, {"site": "V", "mean": 4.11, "tensor": [[4.3, 0, 0], [0, 3.56, -0.02], [0, 0.07, 4.48]]}, {"site": "S1", "mean": -1.63, "tensor": [[-0.54, 0, 0], [0, -3.37, -1.08], [0, -1.41, -0.99]]}, {"site": "S2", "mean": -1.96, "tensor": [[-0.58, 0, 0], [0, -0.54, 0], [0, -0.09, -4.75]]}, {"site": "S3", "mean": -1.88, "tensor": [[-3.18, 1.51, -0.94], [1.15, -1.46, 0.52], [-1.08, 0.47, -1.0]]}]}, "ground_state": {"method": "r²SCAN", "program": "dft", "energy_above_hull_meV_per_atom": 0, "magnetic_order": "none"}, "notes_on_the_results": {"notes": ["Where the gap without exact exchange is narrow or closed, as it is here, HSE06's electronic permittivity can be far off."]}, "run_times": {"this_property": ["HSE06 single point (16 atoms, 36 k-points): 73 s on 16 vCPUs (Intel Xeon).", "HSE06 DFPT permittivity and Born charges with their ground state (16 atoms, 36 k-points, further k-points of its own for the field's response): 2.9 min on 32 vCPUs (Intel Xeon).", "Together these used 1.9 vCPU-hours."]}}